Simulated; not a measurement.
{"film": "amorphous In–Ga oxide (In:Ga = 1:1)", "defect": "two H in an oxygen vacancy", "series": "Pairs of H in oxygen vacancies in amorphous In–Ga oxide (In:Ga = 1:1), from site to site", "method": "Plane-wave PAW DFT in our DFT code, at the one k-point (¼, ¼, ¼) and at the film's own fixed lattice. r²SCAN found the structures, with the middle of a smooth cutoff at 330 eV in the searches and then at 540 eV. HSE06, DD-PBE0 and HISS are single points at those structures, at 510 eV. DD-PBE0 has 1/ε∞ = 0.275 of exact exchange, by the film's calculated ε∞, and HISS is a double range-separated hybrid. An even number of electrons was relaxed without spin, and then tested for a lower magnetic state in r²SCAN, but in the hybrids only at saddles with a narrow gap. \"HSE06, relaxed\" is no single point, but has each structure converged again in HSE06. At each charge DFT relaxed starting structures about the site, and for a full shell that stayed there a learned potential proposed more. The lowest form at the site was taken, which needn't be the lowest in the cell. Where hops were searched, it then settled, step by step, into any lower minimum that it reaches with its electrons kept, either over less than 0.2 eV or, if that minimum is no hop away, by a way no higher than its lowest hop. Values are for the settled form unless they say otherwise. At charge 0 only forms with both H on metals were searched, and others may lie lower. At +2, which was searched less widely, the pair is H₂, or one H on metal with a hydroxyl near it. A formation energy has the Fermi level at the conduction edge, counts O from ½O₂ and H from ½H₂ at rest, and has Kumagai and Oba's correction for a charge's images. A level (q/q′) is the Fermi level at which those charges tie. Levels are counted from the same method's conduction edge in the perfect cell, with its atoms at rest, so a negative one is in the gap and a positive one in the band. That edge is at Γ, from a 2×2×2 mesh. Electrons that spread over more than a quarter of the atoms are the band's, and give no value. Atoms' shares and charges, lengths and harmonic wavenumbers are r²SCAN's. A free energy adds the ideal gas and three modes for each atom that comes or goes, and no other change in the film's vibrations or edges. To see whether the glass itself had relaxed, each full shell's form was undone, with any missing O put back in the best of up to 25 holes. A form one hop away wasn't, and may include such a gain. It's the end of one of the lowest few hops, and others may end lower. In, Ga and Zn count as bonded to O within 2.65, 2.35 and 2.5 Å, and to H within 2.45, 2.2 and 2.25. A bond to O is broken or made if it passes that by 0.15 Å on both sides. Coordinates are in Å from the O, the vacant site, the H or the middle of two H.", "film's_making": "The film is modelled by 8 cubic, periodic and stoichiometric cells of 180 atoms, with no surface and no hydrogen of their own. A learned potential cooled each from a melt, at 10 K/ps from 1,900 to 700 K, at no pressure. r²SCAN relaxed the cells to zero pressure, though a cube keeps a shear stress of about 1 GPa, and aged them: it put a vacancy (neutral, and +2) or a proton at each O, or a hydride beside each metal atom, relaxed, undid that and relaxed again, and kept any form that was over 0.04 eV lower with no O–O or metal–metal bond. A wider search can still find lower ones. A sputtered or ALD film isn't made so, and its structure may differ.", "known_errors": "At 34 sites r²SCAN's search was repeated with twice the effort and another seed. Of their 60 forms, 49 kept their energy within 0.05 eV. Seven came out lower, by up to 0.4 eV (about 30% of r²SCAN's gap), and four higher, by up to 0.75. Forms in five compositions were relaxed again in cells eight times as large, in r²SCAN at the lower cutoff and with no new search. Some bare vacancies then gave their electrons to the band, and fell by 0.4 to 1.5 eV (30% of r²SCAN's gap or more), so the small cell can hold forms that a film wouldn't. They were all three neutral ones whose filled level lay within 0.3 eV of the conduction edge, three of 13 from there to 0.7, and seven of nine at +1 within 0.6, but none of 13 deeper forms. With electrons kept at the defect, 39 levels moved by 0.05 eV (root mean square; 4% of that gap), and 81 formation energies by 0.06, but 20 others, in which more than five atoms move over 0.5 Å, by 0.18 (15%). At the same structures, 16 r²SCAN levels differed in VASP by 0.04 eV, and 40 formation energies by 0.07 (root mean squares; 3 and 5% of the gap). From each method's conduction edge, 29 levels lay on average 0.57 eV higher in r²SCAN than in the RPA with G₀W₀'s edge, and 0.40 higher in HSE06 (19 and 14% of G₀W₀'s gap). DD-PBE0's and HISS's differed from the RPA's by 2 and 5% of it (root mean squares), though their gaps are 17% wider.", "lab_check": "We found no measured thermodynamic level or formation energy of this defect in an amorphous film, so those and their trends with composition are unchecked. HSE06's gap of amorphous InGaZnO₄ is 21% under measured ones, and DD-PBE0's and HISS's are 8 to 9% over.", "cell": {"atoms": "In36 Ga36 O108", "side_Å": 13.21, "film's_density_g/cm³": 6.02}, "site": "cell 2, site 133 (InGa2), an O that was chosen at random, apart from its cell's others", "that_O_in_the_perfect_film": {"its_metals_(and_how_many_O_each_has)": "Ga at 1.88 Å (4 O), Ga at 1.90 Å (5 O), In at 2.18 Å (6 O)", "Bader_charge_e": -1.31, "electron's_potential_energy_over_the_mean_at_O_eV": -0.36, "atoms_within_3.5_Å_xyz": "O 0.00 0.00 0.00; Ga -0.21 -1.85 0.29; Ga 0.57 0.70 -1.66; In -1.28 1.66 0.58; O -1.16 1.68 -1.71; O 1.55 -2.36 0.05; O 2.19 -0.41 -1.75; O -1.11 -2.15 1.82; O 0.18 2.23 2.15; O -3.06 0.55 -0.12; O 1.40 2.44 -1.49; Ga 3.00 -1.26 -0.15; In 1.98 1.21 2.34; O -0.56 -3.13 -1.11"}, "cell's_gap_eV": {"r²SCAN": 1.57, "HSE06": 2.59, "DD-PBE0": 3.52, "HISS": 3.54, "HSE06, relaxed": 2.65}, "calculated_static_permittivity_in_the_correction": 12.9, "charges": [{"charge": "+2", "starting_structures": "31", "hydrogen_is": "one H on metal and a hydroxyl", "hydrogen": [{"nearest_O_Å": 2.517, "its_metals": "Ga at 1.65 Å (3 O), In at 1.95 Å (5 O)", "other_H_Å": 4.241, "Bader_charge_e": -0.47}, {"nearest_O_Å": 1.002, "next_O_Å": 1.57, "between_those_O_Å": 2.5, "nearest_O's_metals": "Ga at 1.90 Å (4 O), Ga at 1.90 Å (4 O)", "other_H_Å": 4.241, "Bader_charge_e": 0.65}], "from_the_chosen_site_Å": 1.87, "film's_change": {"furthest_move": "O by 1.28 Å", "move_over_0.5_Å": "6 O and 2 In", "bonds_broken": "3 In–O and 1 Ga–O", "bonds_made": "2 In–O and 2 Ga–O"}, "atoms_within_3.5_Å_xyz": "In -0.31 -0.47 0.92; O 0.01 -0.14 -1.27; H 0.83 -1.93 0.30; H -0.83 1.93 -0.30; O -1.51 1.31 0.96; O -2.07 -1.25 0.01; O 1.29 0.60 2.05; Ga 1.74 -0.45 -1.76; Ga -1.54 -0.86 -2.15; O -0.37 2.67 -0.80; O 2.34 1.33 -1.32; O -0.46 -1.19 3.01; Ga 0.92 2.29 -2.14; In -3.33 0.43 0.29", "H's_wavenumbers_cm⁻¹": [3004, 1716, 1098, 909, 904, 549], "formation_energy_eV": {"r²SCAN": 2.84, "HSE06": 3.02, "DD-PBE0": 3.85, "HISS": 4.02}, "of_which_the_images'_correction_in_r²SCAN_eV": 0.35, "to_add_for_a_free_energy_eV": {"note": "Those two gases can't be in equilibrium together. In H₂, water sets a far lower potential for O, which wasn't calculated."}}, {"charge": "+1", "starting_structures": "2, of which 1 trapped their charge elsewhere in the film and 1 gave electrons to the conduction band", "no_form": "r²SCAN found none here, and the hybrids weren't tried."}, {"charge": "0", "starting_structures": "38", "hydrogen_is": "two H on metals", "hydrogen": [{"nearest_O_Å": 2.514, "its_metals": "In at 1.95 Å (6 O), In at 2.13 Å (5 O)", "other_H_Å": 2.35, "Bader_charge_e": -0.49}, {"nearest_O_Å": 2.452, "its_metals": "Ga at 1.63 Å (3 O), Ga at 1.91 Å (4 O)", "other_H_Å": 2.35, "Bader_charge_e": -0.47}], "from_the_chosen_site_Å": 0.08, "film's_change": {"furthest_move": "O by 0.68 Å", "move_over_0.5_Å": "2 O", "bonds_broken": "1 In–O", "bonds_made": "2 In–O and 2 Ga–O"}, "atoms_within_3.5_Å_xyz": "H 0.47 0.72 0.80; H -0.47 -0.72 -0.80; Ga 0.53 0.64 -1.68; Ga -0.36 -2.03 0.16; In -1.22 1.68 0.77; O -1.13 1.52 -1.52; O 2.11 -0.42 -1.61; O 1.46 -2.40 0.07; O -1.15 -2.14 1.78; O -3.05 0.43 -0.05; O 1.39 2.38 -1.48; Ga 2.94 -1.30 -0.03; In 1.85 1.25 2.33; O -1.56 0.43 2.96", "H's_wavenumbers_cm⁻¹": [1705, 1098, 968, 781, 654, 594], "formation_energy_eV": {"r²SCAN": 4.08, "HSE06": 4.14, "DD-PBE0": 4.19, "HISS": 4.64, "HSE06, relaxed": 4.14}, "to_add_for_a_free_energy_eV": {"for its H, against 0.05 bar of H₂": {"100 °C": 0.59}, "note": "Those two gases can't be in equilibrium together. In H₂, water sets a far lower potential for O, which wasn't calculated."}}], "level_(+2/0)_from_the_conduction_edge_eV": {"r²SCAN": 0.62, "HSE06": 0.56, "DD-PBE0": 0.17, "HISS": 0.31}, "stable_charge_at_the_conduction_edge,_before_any_hop": {"r²SCAN": "+2", "HSE06": "+2", "DD-PBE0": "+2", "HISS": "+2"}, "those_methods_agree_on_it": true, "notes": ["At charge +2, relaxing in HSE06 led to another structure, with a move of 0.6 Å, so that has no value."], "note_on_the_runs": "A run of rough relaxations has up to four, with the time of all and the steps of the longest.", "run_times": ["rough r²SCAN relaxations of a search, in our DFT code, 30 runs (180 to 181 atoms): 43 to 936 s each on 8 vCPUs (AMD EPYC, Intel Xeon).", "relaxations with a learned potential, and not DFT, 2 runs (181 atoms): 6 to 7 s each on one shared H100.", "r²SCAN relaxation and single point, in our DFT code, 5 runs (180 to 181 atoms): 189 to 321 s each on 8 vCPUs (AMD EPYC).", "single points in HSE06, DD-PBE0, HISS, with the search for lower states, in our DFT code, 3 runs (180 to 181 atoms): 38 to 56 s each on one H200.", "HSE06 relaxation and single point, in our DFT code, 3 runs (180 to 181 atoms): 21 to 24 s each on one H200.", "r²SCAN force constants by finite differences, in our DFT code, 3 runs (180 to 181 atoms): 269 to 528 s each on 8 vCPUs (AMD EPYC).", "the molecule O₂ in each method, in our DFT code (2 atoms): 256 s on 8 vCPUs (AMD EPYC).", "the molecule H₂ in each method, in our DFT code (2 atoms): 149 s on 8 vCPUs (AMD EPYC).", "single points in r²SCAN, HSE06, DD-PBE0, HISS, with the search for lower states, in our DFT code (180 atoms): 158 s on one H200.", "single points in HSE06, with the search for lower states, in our DFT code (180 atoms): 37 s on one H200."]}